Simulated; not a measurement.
{"formula": "ZnInGaSn", "space_group": "F-43m", "property": "orbital make-up of the electronic states", "method": {"name": "r²SCAN, with Löwdin's projections of the states", "program": "our DFT code", "known_error": "In our tests on 61 crystals, our DFT code and VASP agreed within 0.05 eV on a centre and 1 point on a share nine times in ten, but another choice of orbitals often changes a share by 10 to 60% of itself, and typically moves a centre by 0.1 eV, or by 0.3 for an early metal's d and 0.7 for a metal's p."}, "notes": ["Our DFT code projects the states on free atoms' orbitals, made orthogonal by Löwdin's method, and our own script averages over energy, so counts and shares are approximate.", "A shell's centre is the mean energy of the middle 80% of its filled states, over all its element's atoms, and its marks are the means around their 10% and 90% points. Its count includes its share of the bonds, so a formally empty shell has one too.", "In our tests against measurement (in arXiv:1505.05245 and arXiv:2007.11150), r²SCAN put the d states of Zn and Cd 1.6 to 3.2 eV too high.", "Energies are from the Fermi level, and states are counted down to −17 eV. A shell may have gaps between its marks, so its centre is a mean and needn't be a level. Weight in a distant band can pull a mark far out, and the centre too.", "Densities of states are of both spins, and are converged to about 5%, except beside narrow peaks and in dips. Those at the Fermi level are averaged over about 0.1 eV, so beside a steep edge they take in its tail.", "The rest of the states lies in shells that aren't named, such as most elements' outer s, or in no orbital, as between the atoms. Most metals' empty p shells aren't projected on, so their neighbours' counts and shares take in part of that weight.", "These states are calculated without spin–orbit coupling, which would split In 5p and Sn 5p.", "The remaining notes are on the crystal's structure and ground state.", "r²SCAN puts grey tin, the reference for Sn, about 0.1 eV per atom too far below white tin, the metal (against the real difference in Mehl et al., arXiv:2010.07168). So a metal's formation energy can be about 0.1 eV too high for each Sn atom, as our fit to measured intermetallics also finds, with a wide scatter. That changes its energy above the hull only where elemental Sn is a competing phase."], "structure": {"cell": {"a": 7.054}, "sites": [["Zn", "4a", 0, 0, 0], ["In", "4c", 0.25, 0.25, 0.25], ["Ga", "4b", 0.5, 0.5, 0.5], ["Sn", "4d", 0.75, 0.75, 0.75]], "relaxed_in": "r²SCAN", "starting_structure": "a calculated one from the Alexandria database"}, "values": {"filled_shells": {"Zn 3d": {"electrons_per_atom": 10.0, "centre_eV": -7.53, "lower_mark_eV": -7.7, "upper_mark_eV": -7.3}, "In 5s": {"electrons_per_atom": 1.4, "centre_eV": -4.63, "lower_mark_eV": -8.9, "upper_mark_eV": -1.0}, "In 5p": {"electrons_per_atom": 1.9, "centre_eV": -4.19, "lower_mark_eV": -9.1, "upper_mark_eV": -0.7}, "Ga 4s": {"electrons_per_atom": 1.4, "centre_eV": -5.19, "lower_mark_eV": -9.5, "upper_mark_eV": -1.2}, "Ga 4p": {"electrons_per_atom": 1.9, "centre_eV": -4.18, "lower_mark_eV": -8.8, "upper_mark_eV": -0.7}, "Sn 5s": {"electrons_per_atom": 1.6, "centre_eV": -6.58, "lower_mark_eV": -9.9, "upper_mark_eV": -1.9}, "Sn 5p": {"electrons_per_atom": 2.5, "centre_eV": -3.41, "lower_mark_eV": -7.7, "upper_mark_eV": -0.6}}, "states_at_the_fermi_level_per_eV_per_atom": 0.42, "mean_states_per_eV_per_atom_in_ranges_from_the_fermi_level": {"−1.5 to 0 eV": 0.39, "−0.3 to 0 eV": 0.36, "0 to 0.3 eV": 0.42, "0 to 1.5 eV": 0.45}, "shares_at_the_fermi_level_percent": {"Sn 5p": 23, "In 5p": 21, "Ga 4p": 18, "In 5s": 8, "Ga 4s": 7, "Sn 5s": 5, "the rest": 18}, "states_at_the_fermi_level_per_eV_per_atom_of_its_element": {"Zn 3d": 0.008, "In 5s": 0.13, "In 5p": 0.36, "Ga 4s": 0.11, "Ga 4p": 0.3, "Sn 5s": 0.09, "Sn 5p": 0.39}}, "ground_state": {"method": "r²SCAN", "program": "our DFT code", "energy_above_hull_meV_per_atom": 205, "magnetic_order": "none"}, "notes_on_the_results": {"notes": ["Within 1.5 eV of the Fermi level the density of states, per eV and atom and averaged over about 0.1 eV, is highest (0.49) at +1.40 eV. Within 1.5 eV of the Fermi level it is lowest (0.31) at −0.30 eV."]}, "run_times": {"this_property": ["Our DFT code, r²SCAN single point with density of states (4 atoms, 9×9×9 k-mesh, 16×16×16 k-mesh for the density of states): 30 s on 4 vCPUs (Intel Xeon)."]}}